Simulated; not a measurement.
{"formula": "CrNbO4", "space_group": "Pbcn", "property": "relaxed structure and formation energy", "method": {"name": "r²SCAN+U (U = 1 eV on Cr)", "program": "dft", "known_error": "On oxides and halides with a U in our tests, it missed measured formation enthalpies by 0.03 eV per atom and volumes by 1% on average. Its competing phases and elements may have used any of our builds. Put on one zero, their energies agreed within 0.13 meV per atom in nine of ten, but about one magnetic run in fifty ended in another state."}, "notes": ["A learned potential took the relaxation's first steps, and DFT finished it. No distortion of lower symmetry was looked for, except any that an order of spins or orbitals brings, so the crystal may be unstable against one.", "The hull is built from a list of measured and predicted phases of these elements, in the same method. Most of those were relaxed by a learned potential and then loosely by DFT, which in a few left the potential's cell as it was.", "The energies of the metals with a U, and of O₂, F₂ and Cl₂, each have a shift that is fitted to measured formation enthalpies.", "A label such as O1 counts that element's sites, in the structure's order.", "The formation energy is relative to Cr's fitted energy, bcc Nb and O₂'s fitted energy.", "The relaxed crystal is itself among the listed phases, one from the Materials Project.", "In our tests on oxides, the gap in r²SCAN with a U missed measured ones by 0.5 eV on average, and was about as often too wide as too narrow.", "r²SCAN+U can choose the wrong magnetic order, or give one to a crystal that really has none."], "values": {"formation_energy_eV_per_atom": -2.751, "energy_above_hull_meV_per_atom": 0, "band_gap_eV": 2.18, "gap_is_direct": false, "least_direct_gap_eV": 2.3, "density_g_per_cm3": 5.46, "volume_Å3_per_atom": 10.6, "magnetic_order": "antiferromagnetic", "kind_of_order_is_decided_in_this_method": true, "net_moment_μB_per_formula_unit": 0.0, "dimensions_of_bonding": 3, "is_polar": false, "nearest_neighbours_Å": {"Nb–O": 1.91, "Cr–O": 1.96}, "neighbours": {"Cr": "6 O (2 at 1.96, 2 at 1.97 and 2 at 1.99 Å) [CrO₆ octahedron, angles 85 to 94°]", "Nb": "6 O (2 at 1.91, 2 at 2.02 and 2 at 2.08 Å) [NbO₆ octahedron, angles 80 to 96°]", "O1": "1 Cr at 1.97 Å and 2 Nb at 2.02 and 2.08 Å", "O2": "1 Nb at 1.91 Å and 2 Cr at 1.96 and 1.99 Å"}, "shortest_distances_of_other_pairs_Å": {"Cr–Cr": 2.86, "Cr–Nb": 3.05, "Nb–Nb": 3.78}, "lowest_mixture_of_other_formulas": [{"formula": "Nb2O5", "space_group": "C2/c", "share_of_atoms": 0.583, "formation_energy_eV_per_atom": -2.995, "structure_is_from": "the Materials Project"}, {"formula": "Cr2O3", "space_group": "R-3c", "share_of_atoms": 0.417, "formation_energy_eV_per_atom": -2.375, "structure_is_from": "the Materials Project"}], "energy_above_that_mixture_meV_per_atom": -15}, "measured": ["Measured on CrNbO4 (alloy, P42/mnm): band gap 2.39 eV (UV-vis diffuse reflectance)."], "structure": {"cell": {"a": 4.514, "b": 11.574, "c": 4.868}, "sites": [["Cr", "4c", 0, 0.0645, 0.25], ["Nb", "4c", 0, 0.3283, 0.25], ["O", "8d", 0.2289, 0.1899, 0.0768], ["O", "8d", 0.2425, 0.0612, 0.5836]], "relaxed_in": "r²SCAN+U (U = 1 eV on Cr)", "before_relaxation": {"source": "a calculated one from the Materials Project", "space_group": "Pbcn", "cell": {"a": 4.519, "b": 11.618, "c": 4.911}, "sites": [["Cr", "4c", 0, 0.066, 0.25], ["Nb", "4c", 0, 0.3297, 0.25], ["O", "8d", 0.23, 0.1899, 0.0786], ["O", "8d", 0.2387, 0.0592, 0.5817]]}}, "notes_on_the_results": {"notes": ["Through its 6 O, Cr shares edges with 2 Cr and 1 Nb, and corners with 6 Nb. Through its 6 O, Nb shares an edge with 1 Cr, and corners with 6 Cr and 4 Nb (Nb–O–Nb 134°).", "Another structure of this formula, one from Alexandria in space group C2/m, lies 4 meV per atom below the crystal, which counts as a tie, and its volume is about 18% larger.", "Occupations of the d shells' natural orbitals, out of 1 for each spin, with U = 1 eV on Cr: Cr, majority 0.98, 0.97 × 2, 0.30 × 2 and minority 0.24 × 2, 0.10, 0.09 × 2.", "The band gap is indirect, from the zone-boundary point k = (0.5, 0.5, 0.5) to a point near k = (0.28, 0.5, 0.22). The least direct gap lies at a point near k = (0.32, 0.5, 0.28). Here k is in the reciprocal axes of the conventional cell."]}, "run_times": {"relaxation_and_ground_state": ["The learned potential PET-OMat, first guess at the structure, which DFT may not use (24 atoms): 13 s on 4 vCPUs (AMD EPYC).", "r²SCAN+U single point, 9 runs (24 atoms): from 13 s (40 k-points, light settings) to 32 s (40 k-points, spin-polarised, light settings) on 4 vCPUs (AMD EPYC), summing to 2.9 min.", "r²SCAN+U single point, 8 runs (spin-polarised): from 12 s (48 atoms, 20 k-points, light settings) to 30 s (24 atoms, 168 k-points) on 16 vCPUs (AMD EPYC), summing to 2.5 min.", "r²SCAN+U relaxation, 2 runs (24 atoms, 40 k-points, spin-polarised): 16 s (7 steps) and 19 s (6 steps) on 16 vCPUs (AMD EPYC).", "r²SCAN+U single point with band energies, 3 runs (24 atoms, 168 k-points, spin-polarised): from 25 s (bands at 10 k-points) to 40 s (bands at 80 k-points) on 16 vCPUs (AMD EPYC), summing to 93 s.", "Together these used 86 vCPU-minutes."]}}